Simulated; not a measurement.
{"material": "amorphous Al₀.₉Zr₀.₁O₁.₁₃N₀.₂₈ on GaN", "family": "amorphous insulators on GaN and silicon carbide", "design": {"channel": "GaN", "host": "Al", "guest": "Zr", "share": 0.1, "nitrogen": 0.2}, "what": "one periodic stack of amorphous Al₀.₉Zr₀.₁O₁.₁₃N₀.₂₈ and GaN(0001), with two interfaces", "formula": "Al49Ga120Zr5H18N137O67", "method": "Quenched from the melt with the learned potential PET-MAD, and partly relaxed in r²SCAN with the channel's inner planes held. The barriers use this stack's line-up, HSE06 edges for the channel, and dielectric-dependent PBE0 edges for the vibrating glass. The channel is two mirrored halves, whose backs are capped with hydrogen and face each other across a gap.", "check_against_measurements": {"summary": "Barriers for holes were compared with 18 photoemission values from three groups, mostly of simple oxides on GaN. A change of insulator within one group's values was 0.63 eV off, against 1.03 eV for predicting no change, but among the metal oxides alone it was hardly better than predicting no change. Barriers for electrons failed the same check (1.6 eV off, no better than no change), and oxynitrides, the interface's own dipole and the other properties are unchecked.", "properties": {"barrier for holes": {"bar": "missed, with an error in a change of 0.63 eV, where 0.5 was allowed and predicting no change gives 1.03", "least_change_taken_as_resolved": "0.65 eV"}}, "failed": {"barrier for electrons": "an error in a change of 1.63 eV, against a bar of 0.50 and 1.60 for predicting no change"}}, "known_limit": "Against 12 measured cases on GaN and SiC, ten of this method's conduction edges were within about 0.8 eV, as often high as low. MgO's was about 3 eV too low, and that of an oxide of Al and Ti 1.5 eV too high. So a change in the barrier for electrons between insulators was no better than predicting none.", "caveats": ["By our own rule, a cell is partly crystallised if its cations' strongest Bragg peak is over half a perfect crystal's. Glassy ones have 0.15 to 0.4 of it, and some lie between.", "The hybrid's gaps of these glasses can miss those of real films by about 2 eV either way. Silica's is 9.9 eV against a measured 8.9 (Afanas'ev and Stesmans, 2000), and MgO's barriers on GaN are 2.3 eV for holes and 0.1 for electrons, against a measured 1.2 and 2.8 (Supardan and colleagues, 2019)."], "against_photoemission": "This very pair wasn't compared. In the check's Al₂O₃ on GaN, the insulator's conduction edge over the channel's valence edge is 0.13 eV above the median of 3 series of measurements (whose values span 0.8 eV), and the barrier for holes is within 0.1 eV of the median of 2 series of measurements (whose values span 0.8 eV). Nitrogen moves the valence edge, and this design may miss by another amount.", "quench_ps": 13.8, "partly_crystallised": false, "strongest_bragg_peak_of_the_cations": 0.25, "barriers_ev": {"electrons": 1.378, "holes": 1.316}, "r2scan_gap_at_one_k_point_ev": 2.013, "largest_force_left_ev_angstrom": 0.104, "structure_from_learned_potential": {"lattice_angstrom": [[9.567, 5.524, 0.0], [-9.567, 5.524, 0.0], [0.0, 0.0, 46.063]], "sites_fractional": [["Ga", 0.0086, 0.5035, 0.6074], ["Ga", 0.1672, 0.8366, 0.6089], ["Ga", 0.9991, 0.9991, 0.6058], ["Ga", 0.1724, 0.3303, 0.6094], ["Ga", 0.3398, 0.6668, 0.6092], ["Ga", 0.33, 0.1631, 0.6077], ["Ga", 0.5029, 0.5027, 0.6078], ["Ga", 0.6737, 0.8361, 0.6098], ["Ga", 0.4996, 0.002, 0.6077], ["Ga", 0.6639, 0.3332, 0.6121], ["Ga", 0.8323, 0.6607, 0.6113], ["Ga", 0.8411, 0.1785, 0.6089], ["N", 0.1762, 0.674, 0.5951], ["N", 0.3325, 0.998, 0.5938], ["N", 0.1652, 0.1646, 0.5934], ["N", 0.3355, 0.5002, 0.5946], ["N", 0.5057, 0.8349, 0.5966], ["N", 0.5, 0.3333, 0.5954], ["N", 0.6731, 0.6708, 0.5953], ["N", 0.8332, 0.0059, 0.5959], ["N", 0.6693, 0.1697, 0.596], ["N", 0.8345, 0.4957, 0.5961], ["N", 0.9965, 0.8286, 0.595], ["N", 0.0089, 0.3376, 0.5944], ["Ga", 0.1684, 0.6682, 0.5526], ["Ga", 0.3326, 0.9994, 0.5521], ["Ga", 0.167, 0.1672, 0.5518], ["Ga", 0.3333, 0.4997, 0.5526], ["Ga", 0.5007, 0.8332, 0.5531], ["Ga", 0.5006, 0.3333, 0.553], ["Ga", 0.6683, 0.6675, 0.5529], ["Ga", 0.8327, 0.0009, 0.5527], ["Ga", 0.6674, 0.1681, 0.5532], ["Ga", 0.8328, 0.4991, 0.5534], ["Ga", 0.9991, 0.8315, 0.5527], ["Ga", 0.0016, 0.334, 0.5524], ["N", 0.0, 0.5, 0.5388], ["N", 0.1667, 0.8333, 0.5388], ["N", 0.0, 0.0, 0.5388], ["N", 0.1667, 0.3333, 0.5388], ["N", 0.3333, 0.6667, 0.5388], ["N", 0.3333, 0.1667, 0.5388], ["N", 0.5, 0.5, 0.5388], ["N", 0.6667, 0.8333, 0.5388], ["N", 0.5, 0.0, 0.5388], ["N", 0.6667, 0.3333, 0.5388], ["N", 0.8333, 0.6667, 0.5388], ["N", 0.8333, 0.1667, 0.5388], ["Ga", 0.0, 0.5, 0.4963], ["Ga", 0.1667, 0.8333, 0.4963], ["Ga", 0.0, 0.0, 0.4963], ["Ga", 0.1667, 0.3333, 0.4963], ["Ga", 0.3333, 0.6667, 0.4963], ["Ga", 0.3333, 0.1667, 0.4963], ["Ga", 0.5, 0.5, 0.4963], ["Ga", 0.6667, 0.8333, 0.4963], ["Ga", 0.5, 0.0, 0.4963], ["Ga", 0.6667, 0.3333, 0.4963], ["Ga", 0.8333, 0.6667, 0.4963], ["Ga", 0.8333, 0.1667, 0.4963], ["N", 0.1667, 0.6667, 0.4824], ["N", 0.3333, 1.0, 0.4824], ["N", 0.1667, 0.1667, 0.4824], ["N", 0.3333, 0.5, 0.4824], ["N", 0.5, 0.8333, 0.4824], ["N", 0.5, 0.3333, 0.4824], ["N", 0.6667, 0.6667, 0.4824], ["N", 0.8333, 1.0, 0.4824], ["N", 0.6667, 0.1667, 0.4824], ["N", 0.8333, 0.5, 0.4824], ["N", 0.0, 0.8333, 0.4824], ["N", 1.0, 0.3333, 0.4824], ["Ga", 0.1667, 0.6667, 0.44], ["Ga", 0.3333, 1.0, 0.44], ["Ga", 0.1667, 0.1667, 0.44], ["Ga", 0.3333, 0.5, 0.44], ["Ga", 0.5, 0.8333, 0.44], ["Ga", 0.5, 0.3333, 0.44], ["Ga", 0.6667, 0.6667, 0.44], ["Ga", 0.8333, 1.0, 0.44], ["Ga", 0.6667, 0.1667, 0.44], ["Ga", 0.8333, 0.5, 0.44], ["Ga", 0.0, 0.8333, 0.44], ["Ga", 1.0, 0.3333, 0.44], ["N", 0.0, 0.5, 0.4261], ["N", 0.1667, 0.8333, 0.4261], ["N", 0.0, 0.0, 0.4261], ["N", 0.1667, 0.3333, 0.4261], ["N", 0.3333, 0.6667, 0.4261], ["N", 0.3333, 0.1667, 0.4261], ["N", 0.5, 0.5, 0.4261], ["N", 0.6667, 0.8333, 0.4261], ["N", 0.5, 0.0, 0.4261], ["N", 0.6667, 0.3333, 0.4261], ["N", 0.8333, 0.6667, 0.4261], ["N", 0.8333, 0.1667, 0.4261], ["Ga", 0.0, 0.5, 0.3836], ["Ga", 0.1667, 0.8333, 0.3836], ["Ga", 0.0, 0.0, 0.3836], ["Ga", 0.1667, 0.3333, 0.3836], ["Ga", 0.3333, 0.6667, 0.3836], ["Ga", 0.3333, 0.1667, 0.3836], ["Ga", 0.5, 0.5, 0.3836], ["Ga", 0.6667, 0.8333, 0.3836], ["Ga", 0.5, 0.0, 0.3836], ["Ga", 0.6667, 0.3333, 0.3836], ["Ga", 0.8333, 0.6667, 0.3836], ["Ga", 0.8333, 0.1667, 0.3836], ["N", 0.1667, 0.6667, 0.3697], ["N", 0.3333, 1.0, 0.3697], ["N", 0.1667, 0.1667, 0.3697], ["N", 0.3333, 0.5, 0.3697], ["N", 0.5, 0.8333, 0.3697], ["N", 0.5, 0.3333, 0.3697], ["N", 0.6667, 0.6667, 0.3697], ["N", 0.8333, 1.0, 0.3697], ["N", 0.6667, 0.1667, 0.3697], ["N", 0.8333, 0.5, 0.3697], ["N", 0.0, 0.8333, 0.3697], ["N", 1.0, 0.3333, 0.3697], ["H", 0.3333, 1.0, 0.3475], ["H", 0.1667, 0.1667, 0.3475], ["H", 0.3333, 0.5, 0.3475], ["H", 0.5, 0.8333, 0.3475], ["H", 0.6667, 0.6667, 0.3475], ["H", 0.6667, 0.1667, 0.3475], ["H", 0.8333, 0.5, 0.3475], ["H", 0.0, 0.8333, 0.3475], ["H", 1.0, 0.3333, 0.3475], ["Ga", 0.003, 0.4995, 0.9978], ["Ga", 0.1678, 0.8337, 0.0046], ["Ga", 0.9971, 0.9905, 0.9999], ["Ga", 0.1655, 0.3291, 0.0015], ["Ga", 0.3319, 0.663, 0.0009], ["Ga", 0.3335, 0.1661, 0.0024], ["Ga", 0.4981, 0.501, 0.9962], ["Ga", 0.6626, 0.8325, 0.9996], ["Ga", 0.5047, 0.0045, 0.9996], ["Ga", 0.6691, 0.3303, 0.0019], ["Ga", 0.832, 0.6593, 0.9965], ["Ga", 0.8326, 0.1648, 0.9991], ["N", 0.1659, 0.6638, 0.0142], ["N", 0.3366, 0.001, 0.0153], ["N", 0.1632, 0.1614, 0.0145], ["N", 0.3318, 0.4965, 0.0139], ["N", 0.4967, 0.8321, 0.0137], ["N", 0.5014, 0.336, 0.0127], ["N", 0.6668, 0.6655, 0.0117], ["N", 0.8334, 0.9976, 0.0136], ["N", 0.6693, 0.1645, 0.0153], ["N", 0.8369, 0.4985, 0.0139], ["N", 0.9963, 0.8268, 0.0146], ["N", 0.9999, 0.3328, 0.0135], ["Ga", 0.166, 0.6648, 0.0566], ["Ga", 0.3349, 0.0006, 0.0572], ["Ga", 0.1656, 0.1656, 0.0567], ["Ga", 0.3339, 0.4995, 0.0562], ["Ga", 0.5, 0.8336, 0.0561], ["Ga", 0.5008, 0.335, 0.0559], ["Ga", 0.6671, 0.6663, 0.0549], ["Ga", 0.8334, 1.0, 0.0559], ["Ga", 0.6673, 0.1662, 0.0568], ["Ga", 0.8349, 0.501, 0.0559], ["Ga", 0.998, 0.8321, 0.0566], ["Ga", 0.9993, 0.3335, 0.0559], ["N", 0.0, 0.5, 0.0703], ["N", 0.1667, 0.8333, 0.0703], ["N", 0.0, 0.0, 0.0703], ["N", 0.1667, 0.3333, 0.0703], ["N", 0.3333, 0.6667, 0.0703], ["N", 0.3333, 0.1667, 0.0703], ["N", 0.5, 0.5, 0.0703], ["N", 0.6667, 0.8333, 0.0703], ["N", 0.5, 0.0, 0.0703], ["N", 0.6667, 0.3333, 0.0703], ["N", 0.8333, 0.6667, 0.0703], ["N", 0.8333, 0.1667, 0.0703], ["Ga", 0.0, 0.5, 0.1128], ["Ga", 0.1667, 0.8333, 0.1128], ["Ga", 0.0, 0.0, 0.1128], ["Ga", 0.1667, 0.3333, 0.1128], ["Ga", 0.3333, 0.6667, 0.1128], ["Ga", 0.3333, 0.1667, 0.1128], ["Ga", 0.5, 0.5, 0.1128], ["Ga", 0.6667, 0.8333, 0.1128], ["Ga", 0.5, 0.0, 0.1128], ["Ga", 0.6667, 0.3333, 0.1128], ["Ga", 0.8333, 0.6667, 0.1128], ["Ga", 0.8333, 0.1667, 0.1128], ["N", 0.1667, 0.6667, 0.1267], ["N", 0.3333, 1.0, 0.1267], ["N", 0.1667, 0.1667, 0.1267], ["N", 0.3333, 0.5, 0.1267], ["N", 0.5, 0.8333, 0.1267], ["N", 0.5, 0.3333, 0.1267], ["N", 0.6667, 0.6667, 0.1267], ["N", 0.8333, 1.0, 0.1267], ["N", 0.6667, 0.1667, 0.1267], ["N", 0.8333, 0.5, 0.1267], ["N", 0.0, 0.8333, 0.1267], ["N", 1.0, 0.3333, 0.1267], ["Ga", 0.1667, 0.6667, 0.1691], ["Ga", 0.3333, 1.0, 0.1691], ["Ga", 0.1667, 0.1667, 0.1691], ["Ga", 0.3333, 0.5, 0.1691], ["Ga", 0.5, 0.8333, 0.1691], ["Ga", 0.5, 0.3333, 0.1691], ["Ga", 0.6667, 0.6667, 0.1691], ["Ga", 0.8333, 1.0, 0.1691], ["Ga", 0.6667, 0.1667, 0.1691], ["Ga", 0.8333, 0.5, 0.1691], ["Ga", 0.0, 0.8333, 0.1691], ["Ga", 1.0, 0.3333, 0.1691], ["N", 0.0, 0.5, 0.183], ["N", 0.1667, 0.8333, 0.183], ["N", 0.0, 0.0, 0.183], ["N", 0.1667, 0.3333, 0.183], ["N", 0.3333, 0.6667, 0.183], ["N", 0.3333, 0.1667, 0.183], ["N", 0.5, 0.5, 0.183], ["N", 0.6667, 0.8333, 0.183], ["N", 0.5, 0.0, 0.183], ["N", 0.6667, 0.3333, 0.183], ["N", 0.8333, 0.6667, 0.183], ["N", 0.8333, 0.1667, 0.183], ["Ga", 0.0, 0.5, 0.2255], ["Ga", 0.1667, 0.8333, 0.2255], ["Ga", 0.0, 0.0, 0.2255], ["Ga", 0.1667, 0.3333, 0.2255], ["Ga", 0.3333, 0.6667, 0.2255], ["Ga", 0.3333, 0.1667, 0.2255], ["Ga", 0.5, 0.5, 0.2255], ["Ga", 0.6667, 0.8333, 0.2255], ["Ga", 0.5, 0.0, 0.2255], ["Ga", 0.6667, 0.3333, 0.2255], ["Ga", 0.8333, 0.6667, 0.2255], ["Ga", 0.8333, 0.1667, 0.2255], ["N", 0.1667, 0.6667, 0.2394], ["N", 0.3333, 1.0, 0.2394], ["N", 0.1667, 0.1667, 0.2394], ["N", 0.3333, 0.5, 0.2394], ["N", 0.5, 0.8333, 0.2394], ["N", 0.5, 0.3333, 0.2394], ["N", 0.6667, 0.6667, 0.2394], ["N", 0.8333, 1.0, 0.2394], ["N", 0.6667, 0.1667, 0.2394], ["N", 0.8333, 0.5, 0.2394], ["N", 0.0, 0.8333, 0.2394], ["N", 1.0, 0.3333, 0.2394], ["H", 0.3333, 1.0, 0.2616], ["H", 0.1667, 0.1667, 0.2616], ["H", 0.3333, 0.5, 0.2616], ["H", 0.5, 0.8333, 0.2616], ["H", 0.6667, 0.6667, 0.2616], ["H", 0.6667, 0.1667, 0.2616], ["H", 0.8333, 0.5, 0.2616], ["H", 0.0, 0.8333, 0.2616], ["H", 1.0, 0.3333, 0.2616], ["Al", 0.2318, 0.0982, 0.8834], ["O", 0.2953, 0.0317, 0.9118], ["O", 0.1405, 0.292, 0.9606], ["O", 0.4516, 0.323, 0.6866], ["Al", 0.0191, 0.6297, 0.7943], ["Al", 0.1927, 0.5105, 0.664], ["O", 0.8603, 0.0791, 0.8605], ["O", 0.8286, 0.3488, 0.7022], ["Al", 0.3325, 0.4277, 0.8705], ["O", 0.2737, 0.7317, 0.8704], ["Al", 0.0405, 0.2861, 0.7671], ["O", 0.1637, 0.3929, 0.855], ["Al", 0.4014, 0.5882, 0.9362], ["O", 0.7535, 0.4881, 0.861], ["O", 0.3339, 0.4093, 0.8188], ["O", 0.8362, 0.9758, 0.9085], ["O", 0.1657, 0.1141, 0.6942], ["O", 0.0733, 0.9324, 0.7455], ["O", 0.915, 0.0932, 0.6927], ["N", 0.8619, 0.6467, 0.9565], ["Al", 0.9889, 0.1142, 0.8908], ["Al", 0.6231, 0.7236, 0.844], ["Al", 0.2508, 0.864, 0.8937], ["Al", 0.0039, 0.3184, 0.9452], ["Zr", 0.9318, 0.707, 0.7296], ["O", 0.7688, 0.7415, 0.7506], ["O", 0.9266, 0.8701, 0.6984], ["N", 0.9926, 0.974, 0.957], ["O", 0.039, 0.743, 0.8474], ["O", 0.5299, 0.469, 0.7648], ["O", 0.4711, 0.5124, 0.9578], ["N", 0.5108, 0.0332, 0.9588], ["N", 0.5722, 0.8518, 0.8579], ["N", 0.9227, 0.3241, 0.7475], ["N", 0.2995, 0.1357, 0.6476], ["Al", 0.0184, 0.259, 0.6736], ["N", 0.9579, 0.5767, 0.7578], ["O", 0.5145, 0.7493, 0.9155], ["Al", 0.1538, 0.4132, 0.8163], ["O", 0.9981, 0.2755, 0.9066], ["Al", 0.7163, 0.3835, 0.825], ["O", 0.0611, 0.036, 0.8636], ["O", 0.4763, 0.0123, 0.6468], ["N", 0.2934, 0.5134, 0.9024], ["O", 0.2625, 0.9707, 0.8625], ["O", 0.9797, 0.115, 0.7495], ["Al", 0.508, 0.9591, 0.6796], ["O", 0.7301, 0.5153, 0.724], ["N", 0.0296, 0.6472, 0.7011], ["Zr", 0.796, 0.1396, 0.7258], ["O", 0.2062, 0.4328, 0.7772], ["Al", 0.1139, 0.6332, 0.8525], ["O", 0.4133, 0.7436, 0.8], ["O", 0.4643, 0.9913, 0.8068], ["O", 0.0853, 0.7554, 0.9143], ["O", 0.1496, 0.1576, 0.9097], ["O", 0.3649, 0.0868, 0.7624], ["Al", 0.8549, 0.6553, 0.8448], ["O", 0.0087, 0.5001, 0.8776], ["O", 0.3587, 0.6476, 0.6508], ["Zr", 0.7918, 0.8914, 0.7794], ["N", 0.1817, 0.3349, 0.6506], ["Al", 0.1562, 0.1459, 0.9476], ["O", 0.408, 0.8771, 0.7475], ["N", 0.1687, 0.8216, 0.7944], ["O", 0.1262, 0.8328, 0.6499], ["Al", 0.5285, 0.6812, 0.6692], ["O", 0.6267, 0.7097, 0.8055], ["Al", 0.1806, 0.6905, 0.9429], ["Al", 0.6863, 0.1805, 0.9405], ["Al", 0.1657, 0.9174, 0.8302], ["O", 0.1794, 0.842, 0.9632], ["Al", 0.3526, 0.2653, 0.8279], ["O", 0.5971, 0.6109, 0.6961], ["N", 0.7339, 0.0072, 0.8063], ["O", 0.9885, 0.9894, 0.6463], ["Al", 0.7065, 0.9805, 0.8839], ["Al", 0.5531, 0.9007, 0.8197], ["N", 0.1101, 0.4168, 0.6971], ["Al", 0.754, 0.2621, 0.6701], ["Al", 0.1143, 0.4299, 0.889], ["N", 0.8395, 0.1641, 0.9572], ["O", 0.1013, 0.5531, 0.8183], ["O", 0.3385, 0.2696, 0.8663], ["O", 0.0608, 0.5457, 0.6466], ["Al", 0.4213, 0.7021, 0.8816], ["O", 0.3162, 0.6577, 0.96], ["O", 0.8439, 0.5663, 0.8115], ["Zr", 0.7712, 0.3851, 0.7528], ["Al", 0.1372, 0.9916, 0.6634], ["Al", 0.9121, 0.97, 0.8403], ["O", 0.9567, 0.929, 0.806], ["O", 0.686, 0.8344, 0.6526], ["Al", 0.0027, 0.6586, 0.6636], ["Al", 0.6142, 0.4761, 0.6731], ["Al", 0.0041, 0.4761, 0.7156], ["O", 0.4209, 0.0423, 0.6978], ["O", 0.7415, 0.2941, 0.7946], ["Al", 0.5172, 0.814, 0.7327], ["O", 0.6597, 0.8754, 0.9601], ["Al", 0.8409, 0.4777, 0.9449], ["Al", 0.8504, 0.927, 0.6719], ["O", 0.8009, 0.7793, 0.8518], ["O", 0.5254, 0.2915, 0.8189], ["Al", 0.6177, 0.5895, 0.7349], ["O", 0.8767, 0.2376, 0.6487], ["Zr", 0.4354, 0.5553, 0.7839], ["N", 0.6391, 0.319, 0.6539], ["N", 0.255, 0.0929, 0.8104], ["Al", 0.3392, 0.0063, 0.9469], ["O", 0.4966, 0.8062, 0.6942], ["O", 0.4877, 0.655, 0.7446], ["O", 0.6342, 0.0418, 0.9107], ["O", 0.3, 0.1355, 0.9624], ["O", 0.6776, 0.0921, 0.6868], ["Al", 0.3411, 0.8393, 0.7848], ["Al", 0.0277, 0.0308, 0.7204], ["Al", 0.4378, 0.1306, 0.7989], ["O", 0.7773, 0.3466, 0.9142], ["Al", 0.8313, 0.9909, 0.9468], ["Al", 0.8223, 0.3886, 0.8781], ["O", 0.7759, 0.2781, 0.8468], ["Al", 0.0075, 0.8087, 0.9442], ["O", 0.3386, 0.8331, 0.9233], ["N", 0.0225, 0.4978, 0.9536], ["O", 0.9916, 0.2627, 0.8056], ["Al", 0.4598, 0.1718, 0.6674], ["Al", 0.2835, 0.2657, 0.6712], ["Al", 0.4538, 0.0524, 0.7353], ["Al", 0.1809, 0.9844, 0.776], ["O", 0.6903, 0.9408, 0.7425], ["O", 0.5283, 0.5351, 0.6471], ["O", 0.8333, 0.6261, 0.6514], ["O", 0.702, 0.3293, 0.9628], ["O", 0.4837, 0.5863, 0.8621], ["Al", 0.523, 0.8938, 0.9362], ["O", 0.6308, 0.1695, 0.741], ["Al", 0.8115, 0.1951, 0.8155]]}, "structure_after_r2scan": {"lattice_angstrom": [[9.567, 5.524, 0.0], [-9.567, 5.524, 0.0], [0.0, 0.0, 46.063]], "sites_fractional": [["Ga", 0.0083, 0.5039, 0.6079], ["Ga", 0.1691, 0.8374, 0.609], ["Ga", 0.9995, 0.9992, 0.6058], ["Ga", 0.1727, 0.3307, 0.6092], ["Ga", 0.3395, 0.6665, 0.6092], ["Ga", 0.3304, 0.1642, 0.6077], ["Ga", 0.5054, 0.5034, 0.6094], ["Ga", 0.6734, 0.836, 0.6098], ["Ga", 0.4997, 0.0025, 0.6077], ["Ga", 0.6629, 0.3346, 0.6129], ["Ga", 0.8358, 0.6632, 0.6113], ["Ga", 0.8408, 0.1794, 0.6085], ["N", 0.1763, 0.6742, 0.5951], ["N", 0.3332, 0.9992, 0.5937], ["N", 0.1651, 0.1648, 0.5933], ["N", 0.3379, 0.501, 0.5949], ["N", 0.5056, 0.8351, 0.5966], ["N", 0.5003, 0.3346, 0.5955], ["N", 0.6742, 0.6713, 0.5957], ["N", 0.8335, 0.0061, 0.5959], ["N", 0.6692, 0.1709, 0.5961], ["N", 0.8347, 0.4959, 0.5962], ["N", 0.9995, 0.8306, 0.5947], ["N", 0.0093, 0.3389, 0.5944], ["Ga", 0.1684, 0.6683, 0.5527], ["Ga", 0.3325, 0.9995, 0.5522], ["Ga", 0.1669, 0.1672, 0.5519], ["Ga", 0.334, 0.4998, 0.5528], ["Ga", 0.5006, 0.8333, 0.5532], ["Ga", 0.5007, 0.3339, 0.5532], ["Ga", 0.6682, 0.6672, 0.5532], ["Ga", 0.8327, 0.0009, 0.5528], ["Ga", 0.6672, 0.1685, 0.5533], ["Ga", 0.8326, 0.4989, 0.5536], ["Ga", 0.9995, 0.8317, 0.5527], ["Ga", 0.0018, 0.3344, 0.5525], ["N", 0.0, 0.5, 0.5388], ["N", 0.1667, 0.8333, 0.5388], ["N", 0.0, 0.0, 0.5388], ["N", 0.1667, 0.3333, 0.5388], ["N", 0.3333, 0.6667, 0.5388], ["N", 0.3333, 0.1667, 0.5388], ["N", 0.5, 0.5, 0.5388], ["N", 0.6667, 0.8333, 0.5388], ["N", 0.5, 0.0, 0.5388], ["N", 0.6667, 0.3333, 0.5388], ["N", 0.8333, 0.6667, 0.5388], ["N", 0.8333, 0.1667, 0.5388], ["Ga", 0.0, 0.5, 0.4963], ["Ga", 0.1667, 0.8333, 0.4963], ["Ga", 0.0, 0.0, 0.4963], ["Ga", 0.1667, 0.3333, 0.4963], ["Ga", 0.3333, 0.6667, 0.4963], ["Ga", 0.3333, 0.1667, 0.4963], ["Ga", 0.5, 0.5, 0.4963], ["Ga", 0.6667, 0.8333, 0.4963], ["Ga", 0.5, 0.0, 0.4963], ["Ga", 0.6667, 0.3333, 0.4963], ["Ga", 0.8333, 0.6667, 0.4963], ["Ga", 0.8333, 0.1667, 0.4963], ["N", 0.1667, 0.6667, 0.4824], ["N", 0.3333, 1.0, 0.4824], ["N", 0.1667, 0.1667, 0.4824], ["N", 0.3333, 0.5, 0.4824], ["N", 0.5, 0.8333, 0.4824], ["N", 0.5, 0.3333, 0.4824], ["N", 0.6667, 0.6667, 0.4824], ["N", 0.8333, 1.0, 0.4824], ["N", 0.6667, 0.1667, 0.4824], ["N", 0.8333, 0.5, 0.4824], ["N", 0.0, 0.8333, 0.4824], ["N", 1.0, 0.3333, 0.4824], ["Ga", 0.1667, 0.6667, 0.44], ["Ga", 0.3333, 1.0, 0.44], ["Ga", 0.1667, 0.1667, 0.44], ["Ga", 0.3333, 0.5, 0.44], ["Ga", 0.5, 0.8333, 0.44], ["Ga", 0.5, 0.3333, 0.44], ["Ga", 0.6667, 0.6667, 0.44], ["Ga", 0.8333, 1.0, 0.44], ["Ga", 0.6667, 0.1667, 0.44], ["Ga", 0.8333, 0.5, 0.44], ["Ga", 0.0, 0.8333, 0.44], ["Ga", 1.0, 0.3333, 0.44], ["N", 0.0, 0.5, 0.4261], ["N", 0.1667, 0.8333, 0.4261], ["N", 0.0, 0.0, 0.4261], ["N", 0.1667, 0.3333, 0.4261], ["N", 0.3333, 0.6667, 0.4261], ["N", 0.3333, 0.1667, 0.4261], ["N", 0.5, 0.5, 0.4261], ["N", 0.6667, 0.8333, 0.4261], ["N", 0.5, 0.0, 0.4261], ["N", 0.6667, 0.3333, 0.4261], ["N", 0.8333, 0.6667, 0.4261], ["N", 0.8333, 0.1667, 0.4261], ["Ga", 0.0, 0.5, 0.3836], ["Ga", 0.1667, 0.8333, 0.3836], ["Ga", 0.0, 0.0, 0.3836], ["Ga", 0.1667, 0.3333, 0.3836], ["Ga", 0.3333, 0.6667, 0.3836], ["Ga", 0.3333, 0.1667, 0.3836], ["Ga", 0.5, 0.5, 0.3836], ["Ga", 0.6667, 0.8333, 0.3836], ["Ga", 0.5, 0.0, 0.3836], ["Ga", 0.6667, 0.3333, 0.3836], ["Ga", 0.8333, 0.6667, 0.3836], ["Ga", 0.8333, 0.1667, 0.3836], ["N", 0.1667, 0.6667, 0.3697], ["N", 0.3333, 1.0, 0.3697], ["N", 0.1667, 0.1667, 0.3697], ["N", 0.3333, 0.5, 0.3697], ["N", 0.5, 0.8333, 0.3697], ["N", 0.5, 0.3333, 0.3697], ["N", 0.6667, 0.6667, 0.3697], ["N", 0.8333, 1.0, 0.3697], ["N", 0.6667, 0.1667, 0.3697], ["N", 0.8333, 0.5, 0.3697], ["N", 0.0, 0.8333, 0.3697], ["N", 1.0, 0.3333, 0.3697], ["H", 0.3333, 1.0, 0.3475], ["H", 0.1667, 0.1667, 0.3475], ["H", 0.3333, 0.5, 0.3475], ["H", 0.5, 0.8333, 0.3475], ["H", 0.6667, 0.6667, 0.3475], ["H", 0.6667, 0.1667, 0.3475], ["H", 0.8333, 0.5, 0.3475], ["H", 0.0, 0.8333, 0.3475], ["H", 1.0, 0.3333, 0.3475], ["Ga", 0.0003, 0.4993, 0.9978], ["Ga", 0.165, 0.8337, 0.0046], ["Ga", 0.994, 0.99, 0.9999], ["Ga", 0.1629, 0.3286, 0.0014], ["Ga", 0.329, 0.6629, 0.0007], ["Ga", 0.3307, 0.1659, 0.0022], ["Ga", 0.4949, 0.5015, 0.9961], ["Ga", 0.6596, 0.8326, 0.9996], ["Ga", 0.5015, 0.0044, 0.9997], ["Ga", 0.6666, 0.3302, 0.0021], ["Ga", 0.829, 0.6584, 0.9967], ["Ga", 0.8296, 0.1647, 0.9992], ["N", 0.1636, 0.6639, 0.0141], ["N", 0.3337, 0.001, 0.0153], ["N", 0.1609, 0.1613, 0.0145], ["N", 0.3289, 0.4965, 0.0138], ["N", 0.494, 0.8318, 0.0138], ["N", 0.4988, 0.336, 0.0125], ["N", 0.664, 0.6656, 0.0117], ["N", 0.8307, 0.9975, 0.0136], ["N", 0.6666, 0.1643, 0.0154], ["N", 0.8347, 0.4983, 0.0141], ["N", 0.9938, 0.8267, 0.0146], ["N", 0.9978, 0.3329, 0.0135], ["Ga", 0.1658, 0.6649, 0.0566], ["Ga", 0.3346, 0.0006, 0.0572], ["Ga", 0.1653, 0.1656, 0.0567], ["Ga", 0.3334, 0.4995, 0.0561], ["Ga", 0.4995, 0.8335, 0.0561], ["Ga", 0.5003, 0.335, 0.0558], ["Ga", 0.6667, 0.6663, 0.0549], ["Ga", 0.833, 0.9999, 0.056], ["Ga", 0.667, 0.1662, 0.0569], ["Ga", 0.8347, 0.5009, 0.056], ["Ga", 0.9977, 0.8321, 0.0566], ["Ga", 0.9991, 0.3336, 0.0559], ["N", 0.0, 0.5, 0.0703], ["N", 0.1667, 0.8333, 0.0703], ["N", 0.0, 0.0, 0.0703], ["N", 0.1667, 0.3333, 0.0703], ["N", 0.3333, 0.6667, 0.0703], ["N", 0.3333, 0.1667, 0.0703], ["N", 0.5, 0.5, 0.0703], ["N", 0.6667, 0.8333, 0.0703], ["N", 0.5, 0.0, 0.0703], ["N", 0.6667, 0.3333, 0.0703], ["N", 0.8333, 0.6667, 0.0703], ["N", 0.8333, 0.1667, 0.0703], ["Ga", 0.0, 0.5, 0.1128], ["Ga", 0.1667, 0.8333, 0.1128], ["Ga", 0.0, 0.0, 0.1128], ["Ga", 0.1667, 0.3333, 0.1128], ["Ga", 0.3333, 0.6667, 0.1128], ["Ga", 0.3333, 0.1667, 0.1128], ["Ga", 0.5, 0.5, 0.1128], ["Ga", 0.6667, 0.8333, 0.1128], ["Ga", 0.5, 0.0, 0.1128], ["Ga", 0.6667, 0.3333, 0.1128], ["Ga", 0.8333, 0.6667, 0.1128], ["Ga", 0.8333, 0.1667, 0.1128], ["N", 0.1667, 0.6667, 0.1267], ["N", 0.3333, 1.0, 0.1267], ["N", 0.1667, 0.1667, 0.1267], ["N", 0.3333, 0.5, 0.1267], ["N", 0.5, 0.8333, 0.1267], ["N", 0.5, 0.3333, 0.1267], ["N", 0.6667, 0.6667, 0.1267], ["N", 0.8333, 1.0, 0.1267], ["N", 0.6667, 0.1667, 0.1267], ["N", 0.8333, 0.5, 0.1267], ["N", 0.0, 0.8333, 0.1267], ["N", 1.0, 0.3333, 0.1267], ["Ga", 0.1667, 0.6667, 0.1691], ["Ga", 0.3333, 1.0, 0.1691], ["Ga", 0.1667, 0.1667, 0.1691], ["Ga", 0.3333, 0.5, 0.1691], ["Ga", 0.5, 0.8333, 0.1691], ["Ga", 0.5, 0.3333, 0.1691], ["Ga", 0.6667, 0.6667, 0.1691], ["Ga", 0.8333, 1.0, 0.1691], ["Ga", 0.6667, 0.1667, 0.1691], ["Ga", 0.8333, 0.5, 0.1691], ["Ga", 0.0, 0.8333, 0.1691], ["Ga", 1.0, 0.3333, 0.1691], ["N", 0.0, 0.5, 0.183], ["N", 0.1667, 0.8333, 0.183], ["N", 0.0, 0.0, 0.183], ["N", 0.1667, 0.3333, 0.183], ["N", 0.3333, 0.6667, 0.183], ["N", 0.3333, 0.1667, 0.183], ["N", 0.5, 0.5, 0.183], ["N", 0.6667, 0.8333, 0.183], ["N", 0.5, 0.0, 0.183], ["N", 0.6667, 0.3333, 0.183], ["N", 0.8333, 0.6667, 0.183], ["N", 0.8333, 0.1667, 0.183], ["Ga", 0.0, 0.5, 0.2255], ["Ga", 0.1667, 0.8333, 0.2255], ["Ga", 0.0, 0.0, 0.2255], ["Ga", 0.1667, 0.3333, 0.2255], ["Ga", 0.3333, 0.6667, 0.2255], ["Ga", 0.3333, 0.1667, 0.2255], ["Ga", 0.5, 0.5, 0.2255], ["Ga", 0.6667, 0.8333, 0.2255], ["Ga", 0.5, 0.0, 0.2255], ["Ga", 0.6667, 0.3333, 0.2255], ["Ga", 0.8333, 0.6667, 0.2255], ["Ga", 0.8333, 0.1667, 0.2255], ["N", 0.1667, 0.6667, 0.2394], ["N", 0.3333, 1.0, 0.2394], ["N", 0.1667, 0.1667, 0.2394], ["N", 0.3333, 0.5, 0.2394], ["N", 0.5, 0.8333, 0.2394], ["N", 0.5, 0.3333, 0.2394], ["N", 0.6667, 0.6667, 0.2394], ["N", 0.8333, 1.0, 0.2394], ["N", 0.6667, 0.1667, 0.2394], ["N", 0.8333, 0.5, 0.2394], ["N", 0.0, 0.8333, 0.2394], ["N", 1.0, 0.3333, 0.2394], ["H", 0.3333, 1.0, 0.2616], ["H", 0.1667, 0.1667, 0.2616], ["H", 0.3333, 0.5, 0.2616], ["H", 0.5, 0.8333, 0.2616], ["H", 0.6667, 0.6667, 0.2616], ["H", 0.6667, 0.1667, 0.2616], ["H", 0.8333, 0.5, 0.2616], ["H", 0.0, 0.8333, 0.2616], ["H", 1.0, 0.3333, 0.2616], ["Al", 0.2218, 0.0982, 0.8831], ["O", 0.286, 0.0322, 0.9117], ["O", 0.1347, 0.2899, 0.9607], ["O", 0.4409, 0.3161, 0.6886], ["Al", 0.0026, 0.6327, 0.7949], ["Al", 0.1932, 0.5079, 0.664], ["O", 0.8505, 0.0791, 0.8606], ["O", 0.8226, 0.3431, 0.7014], ["Al", 0.3195, 0.4287, 0.8693], ["O", 0.2622, 0.7311, 0.8704], ["Al", 0.0329, 0.2894, 0.7664], ["O", 0.1496, 0.3946, 0.8548], ["Al", 0.393, 0.5871, 0.9358], ["O", 0.74, 0.4878, 0.8621], ["O", 0.3205, 0.4084, 0.8196], ["O", 0.8285, 0.9757, 0.9085], ["O", 0.1586, 0.1079, 0.6939], ["O", 0.064, 0.932, 0.7451], ["O", 0.9105, 0.0933, 0.6918], ["N", 0.8564, 0.645, 0.9567], ["Al", 0.9799, 0.1142, 0.8905], ["Al", 0.6118, 0.7247, 0.8446], ["Al", 0.2418, 0.8646, 0.8935], ["Al", 0.9991, 0.3176, 0.9452], ["Zr", 0.9217, 0.7084, 0.7289], ["O", 0.7559, 0.7334, 0.751], ["O", 0.9112, 0.8674, 0.6994], ["N", 0.9863, 0.9726, 0.9572], ["O", 0.0287, 0.7449, 0.8473], ["O", 0.5147, 0.4654, 0.7646], ["O", 0.4634, 0.5134, 0.9579], ["N", 0.505, 0.0329, 0.959], ["N", 0.5611, 0.8532, 0.8585], ["N", 0.917, 0.3311, 0.7469], ["N", 0.2977, 0.1378, 0.6475], ["Al", 0.0137, 0.2581, 0.6728], ["N", 0.9262, 0.5787, 0.7595], ["O", 0.5048, 0.7484, 0.9155], ["Al", 0.1379, 0.4147, 0.8162], ["O", 0.9901, 0.2751, 0.9067], ["Al", 0.7044, 0.3856, 0.8246], ["O", 0.0515, 0.0364, 0.8632], ["O", 0.474, 0.0128, 0.6466], ["N", 0.2818, 0.5135, 0.9023], ["O", 0.2527, 0.971, 0.8624], ["O", 0.9788, 0.1252, 0.7476], ["Al", 0.502, 0.9581, 0.6794], ["O", 0.7077, 0.5067, 0.7189], ["N", 0.0213, 0.6414, 0.7022], ["Zr", 0.7916, 0.1398, 0.7254], ["O", 0.1963, 0.4357, 0.7774], ["Al", 0.102, 0.6335, 0.8524], ["O", 0.402, 0.7434, 0.801], ["O", 0.4504, 0.9914, 0.8072], ["O", 0.0781, 0.7554, 0.9144], ["O", 0.1383, 0.1542, 0.9098], ["O", 0.3573, 0.0884, 0.7619], ["Al", 0.8431, 0.6559, 0.8463], ["O", 0.9963, 0.5004, 0.8775], ["O", 0.3582, 0.6451, 0.6505], ["Zr", 0.7677, 0.8782, 0.7806], ["N", 0.1785, 0.3325, 0.6503], ["Al", 0.1503, 0.1441, 0.9473], ["O", 0.401, 0.8773, 0.748], ["N", 0.1576, 0.8218, 0.7941], ["O", 0.1351, 0.8361, 0.6505], ["Al", 0.5245, 0.6808, 0.6691], ["O", 0.6152, 0.7055, 0.8063], ["Al", 0.1743, 0.6908, 0.9427], ["Al", 0.6806, 0.1799, 0.9406], ["Al", 0.159, 0.9181, 0.8298], ["O", 0.1732, 0.8411, 0.9633], ["Al", 0.3398, 0.2639, 0.8279], ["O", 0.5762, 0.6094, 0.6977], ["N", 0.7187, 0.0056, 0.8061], ["O", 0.986, 0.9839, 0.6463], ["Al", 0.6981, 0.9805, 0.884], ["Al", 0.5398, 0.9029, 0.8205], ["N", 0.1082, 0.4131, 0.6967], ["Al", 0.7463, 0.2564, 0.6695], ["Al", 0.1023, 0.4304, 0.8891], ["N", 0.8345, 0.1633, 0.9574], ["O", 0.087, 0.5544, 0.8181], ["O", 0.3262, 0.27, 0.8663], ["O", 0.0646, 0.5471, 0.6469], ["Al", 0.41, 0.7023, 0.8817], ["O", 0.3119, 0.6611, 0.9599], ["O", 0.8313, 0.5678, 0.8132], ["Zr", 0.7602, 0.3843, 0.7511], ["Al", 0.1379, 0.9916, 0.6629], ["Al", 0.9015, 0.9702, 0.8403], ["O", 0.9384, 0.9285, 0.8055], ["O", 0.6823, 0.8339, 0.6525], ["Al", 0.0095, 0.6618, 0.664], ["Al", 0.6052, 0.4711, 0.6791], ["Al", 0.998, 0.4686, 0.7138], ["O", 0.4159, 0.0414, 0.6977], ["O", 0.7275, 0.2959, 0.7935], ["Al", 0.5107, 0.8157, 0.7327], ["O", 0.6545, 0.8748, 0.9602], ["Al", 0.8356, 0.4768, 0.9447], ["Al", 0.8464, 0.9267, 0.6714], ["O", 0.7896, 0.7808, 0.8526], ["O", 0.5134, 0.2926, 0.819], ["Al", 0.6033, 0.5876, 0.7354], ["O", 0.8722, 0.2375, 0.6482], ["Zr", 0.4219, 0.5528, 0.7845], ["N", 0.6335, 0.3185, 0.6547], ["N", 0.2449, 0.0928, 0.8099], ["Al", 0.3334, 0.0047, 0.9464], ["O", 0.4893, 0.8061, 0.6943], ["O", 0.4799, 0.6595, 0.7464], ["O", 0.628, 0.0418, 0.9111], ["O", 0.294, 0.134, 0.9624], ["O", 0.6725, 0.0884, 0.6866], ["Al", 0.3301, 0.8379, 0.785], ["Al", 0.0192, 0.0309, 0.72], ["Al", 0.4285, 0.133, 0.7985], ["O", 0.7693, 0.3453, 0.9142], ["Al", 0.8253, 0.9901, 0.9466], ["Al", 0.8095, 0.3875, 0.8778], ["O", 0.7645, 0.28, 0.8459], ["Al", 0.0005, 0.8079, 0.9442], ["O", 0.3319, 0.8366, 0.9232], ["N", 0.0178, 0.4973, 0.9536], ["O", 0.9779, 0.2641, 0.8047], ["Al", 0.4555, 0.1718, 0.6678], ["Al", 0.2771, 0.2629, 0.6718], ["Al", 0.4461, 0.0512, 0.7354], ["Al", 0.1726, 0.9854, 0.7755], ["O", 0.6855, 0.9403, 0.7422], ["O", 0.5326, 0.534, 0.6487], ["O", 0.8491, 0.6385, 0.6505], ["O", 0.6992, 0.3285, 0.9632], ["O", 0.4708, 0.5879, 0.862], ["Al", 0.5164, 0.8929, 0.9363], ["O", 0.6239, 0.1648, 0.7407], ["Al", 0.7972, 0.1955, 0.8142]]}, "definitions": "The barrier for holes is the channel's valence edge less the insulator's, and that for electrons is the insulator's conduction edge less the channel's. By our own rule, the glass's valence edge passes over one filled level for every 20 anions, which in oxides usually puts it 0.2 to 0.7 eV under the highest, and with nitrogen can put it further. Its conduction edge passes over up to as many empty levels that are spread over fewer than ten atoms.", "run_times": ["r²SCAN and HSE06 on the channel's crystal (4 atoms): 11 s on 16 vCPUs (Intel Xeon).", "melt, quench and vibrations of the glass with PET-MAD, 6 runs (123 atoms): 1,452 to 2,868 s each on 4 vCPUs (AMD EPYC, Intel Xeon).", "r²SCAN relaxation of the glass in the DFT code, 6 runs (123 atoms): 143 to 448 s each on 16 vCPUs (AMD EPYC, Intel Xeon).", "levels of the glass in the DFT code, once with HSE06 and twice with dielectric-dependent PBE0, 6 runs (123 atoms): 158 to 233 s each on 16 vCPUs (AMD EPYC, Intel Xeon).", "melt and quench of the insulator on the channel with PET-MAD, 10 runs (306 atoms): 778 to 1,897 s each on 16 vCPUs (AMD EPYC, Intel Xeon).", "r²SCAN relaxation of the stack in the DFT code, 10 runs (396 atoms): 290 to 830 s each on 16 vCPUs (AMD EPYC)."]}